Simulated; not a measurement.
{"formula": "CsAuO", "space_group": "I4/mmm", "property": "refractive index and optical absorption", "method": {"name": "r²SCAN+rVV10 by independent particles, moved to HSE06's gap, without excitons, local fields, phonons or spin–orbit coupling", "program": "dft", "known_error": "In our tests on 54 crystals with direct gaps over 1.2 eV, it missed the refractive index measured below the gap by 3% on average, while Abbe numbers were about a quarter too high, and absorption near the edge was often only half the measured."}, "notes": ["If p, d or f levels of Au form a band edge, spin–orbit coupling mixes them, which can brighten a weak or forbidden transition, though not one that parity forbids, and can shrink the spread between polarisations.", "The onsets share the error of HSE06's gap. In our tests on 150 semiconductors to which it gave 1 to 4 eV, HSE06 missed the measured gap by 0.3 eV on average, and was up to about 1 eV too narrow in ionic ones.", "The remaining notes are on the crystal's structure and ground state.", "In our tests on compounds of Rh, Ir, Pd, Pt or Au with oxygen or a halogen, the gap in r²SCAN+rVV10 was typically 30 to 50% narrower than HSE06's, which may itself be too wide."], "caution": "Some of these results are doubtful; see the notes after them.", "structure": {"cell": {"a": 10.092, "c": 6.137}, "sites": [["Cs", "8i", 0.2981, 0, 0], ["Au", "8h", 0.3532, 0.3532, 0], ["O", "8j", 0.2163, 0.5, 0]], "relaxed_in": "r²SCAN+rVV10", "starting_structure": "a calculated one from the Materials Project"}, "values": {"refractive_index_at_long_wavelengths": 2.03, "electronic_permittivity": 4.11, "refractive_index_at_589_nm": 2.11, "refractive_index_at_589_nm_by_polarisation": {"across c": 2.17, "along c": 1.97}, "birefringence_at_long_wavelengths": 0.166, "birefringence_at_589_nm": 0.205, "abbe_number": null, "onset_of_direct_absorption_at_1_per_μm_eV": 3.35, "onset_above_band_gap_eV": 0.88, "onset_of_direct_absorption_at_10_per_μm_eV": 3.92, "direct_absorption_at_589_nm_per_μm": 0, "efficiency_of_an_ideal_solar_cell_0.5_μm_thick_by_direct_absorption_percent": 1.4}, "ground_state": {"method": "r²SCAN+rVV10", "program": "dft", "energy_above_hull_meV_per_atom": 0, "magnetic_order": "none"}, "notes_on_the_results": {"notes": ["Every transition is moved up by 0.92 eV, which makes the least direct gap 2.47 eV, as in HSE06. That is also its band gap.", "The transition across r²SCAN+rVV10's least direct gap, at Γ, is forbidden or nearly so: its Kane energy 2|p|²/m is under 0.01 eV. The first transition at that point whose mean Kane energy is 1 eV or more lies 0.87 eV higher.", "Direct absorption that is under 1 per μm, but can still matter in a thick piece, begins at the least direct gap of 2.47 eV.", "Some polarisation reaches 1 per μm at 3.34 eV, and at 4.28 eV all of them do, a spread of 0.94 eV. By axis, it is first reached at 3.34 eV across c and 4.28 eV along c.", "Up to 9 eV, the mean ε₂, smoothed, has peaks of 4.8 at 6.1 eV, 4.1 at 7.2 eV and 3.7 at 8.1 eV.", "The mean index rises by 0.0659 from 656 to 486 nm, for an Abbe number of 16.8, which doesn't count, since the crystal absorbs at or near those wavelengths.", "Sunlight (AM1.5G) offers 6.5 mA/cm² above the band gap of 2.47 eV, of which a film 500 nm thick on a mirror, with no reflection at its front, absorbs 0.7. With only the radiative loss of a perfect absorber with that gap, a film's efficiency would be 1.4%.", "Spin–orbit coupling, which is left out, narrows the least direct gap by 0.09 eV, and may move the onsets by as much.", "The remaining notes are on the crystal's structure and ground state.", "Learned potentials relaxed some other structures of this formula and put them higher, and DFT didn't calculate them, so one may still be lower."]}, "run_times": {"this_property": ["HSE06 single point with band energies (12 atoms, 45 k-points, bands at 4 k-points): 26 s on 16 vCPUs (AMD EPYC).", "r²SCAN+rVV10 single point with independent-particle optics, 2 runs (12 atoms, 48 k-points): 25 s (1 k-point for the optics, 22 empty bands) and 3.5 min (57 empty bands) on 4 vCPUs (AMD EPYC).", "Together these used 23 vCPU-minutes."]}}